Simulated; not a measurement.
{"title": "Selective deposition: the packing of a layer of MeSO₃H [methanesulfonic acid] on amorphous Al₂O₃ with 7.2 OH per nm²", "series": [{"series": "Selective deposition: a layer of MeSO₃H [methanesulfonic acid] on each surface", "what_changes": "the surface"}, {"series": "Selective deposition: a layer of each inhibitor on amorphous Al₂O₃ with 7.2 OH per nm²", "what_changes": "the inhibitor"}], "layer": "a layer of CH₃SO₃ from MeSO₃H, held by O–Al bonds, in place of some of the face's OH", "equation": "MeSO₃H + OH* → CH₃SO₃* + H₂O", "notation": "A star marks what is bound to the surface.", "method": {"slab": "The slab was cut from a glass that the learned potential PET-MAD-S 1.6 quenched from the melt, and that r²SCAN+rVV10 relaxed to zero stress. Its lower part is held, and carries three split water molecules. That potential placed the water, and annealed the slab, and r²SCAN+rVV10 then chose among several forms. For this record DFT relaxed all but the 52 held atoms of the slab's 111 (Al₃₆H₁₄O₆₁), in a periodic cell of 10.36 by 10.70 Å at 90° (1.11 nm²) that is 30 Å high.", "dft": "Plane-wave PAW DFT, with a cutoff of 540 eV (around which the plane waves fade out), the Γ point alone, Gaussian smearing of 0.01 eV and a dipole correction. Each gas is one molecule in a box, at the same cutoff. Structures were converged on r²SCAN+rVV10's own forces, nearly always to 0.04 eV/Å, and to 0.1 unless a doubt says otherwise, by our optimiser, in which a learned potential only chooses the next point. Each energy is then a single point with a search for lower electronic states, magnetic ones included. The values in HSE06-D3(BJ), optB88-vdW, rev-vdW-DF2 and ωB97M-V are such single points on r²SCAN+rVV10's structures, and not those methods' own minima or saddles.", "form": "Its form is the product of a first reaction on the clean face: condensation of its O–H with the face's O–H group. Our rule on r²SCAN+rVV10's rates picked it as the likeliest to last, of the forms that were calculated.", "search": "Molecules were added one at a time, from 369 starts in all, which the potential PET-MAD (PET-MAD-S 1.6, learned from r²SCAN without spin), with D3(BJ) added, relaxed and ranked. In that search each took the lowest site that was left, and the earlier ones kept theirs, though DFT may have preferred other sites at each coverage. The best were also annealed from 450 K with a second learned potential. At each listed coverage DFT took a few steps from the best few of each search, and relaxed the lowest. A lower packing may exist."}, "known_errors": ["This method's transition states missed our check against measurements: r²SCAN+rVV10 put 18 of 19, mostly of small molecules on silicon and metals, lower against the gas than experiments do, and was off by 0.38 eV on average (76% of their mean size, or 3.7 decades in a rate at 250 °C), and rev-vdW-DF2 by 0.30 eV (59%). A second check judged r²SCAN+rVV10's mean errors by pass marks that we fixed beforehand. Its measurements are mostly of small molecules, and its desorptions mostly of weakly bound ones, near 200 K. The 55 free-energy barriers to desorption from metals were 22% off, mostly too high, which passes, but is no better than guessing one value for all (rev-vdW-DF2 was 30% off, mostly too low, and misses). Without Au and Ag r²SCAN+rVV10's error is 32%, which would miss. The 31 on bare oxides and graphite were 18% off, which passes (rev-vdW-DF2 was 29% off, and misses). The 20 prefactors of desorption were 1.5 decades off, mostly too high, which only just passes, but is no better than guessing one value for all. The 16 free-energy barriers to a first reaction on metals were 26% off, mostly too low, which misses (rev-vdW-DF2 was 26% off, mostly too low, and misses). The 14 free-energy barriers to a layer's decomposition on metals were 51% off, mostly too high, which misses, and is no better than guessing one value for all (rev-vdW-DF2 was 50% off, and misses). The worst was four times too high, in a perfect layer that left its fragments no free site, and 3 more layers gave no value. The 10 chances that a precursor reacts at a collision were 4.2 decades off, too high in 8, which misses, and is no better than guessing one value for all (rev-vdW-DF2 was 4.0 decades off, too high in 8, and misses). About half of those references are our estimates from the dose that saturates a face, whereas the calculation is for its best site. The 12 chances that H₂ or CH₄ reacts at a collision with a metal were 1.6 decades off, too high in 12, which passes (rev-vdW-DF2 was 1.0 decades off, too high in 10, and passes). The 43 full layers' densities were 27% off, which misses. On metals the outcome was right for 42 of 43 molecules that react on heating, and 18 of 27 that leave whole, which misses. Another 5 of its slowest cases hadn't ended. No rate was checked for a precursor of Mo, Ru or Hf, on a native oxide, or for any precursor on a layer.", "Of 30 random early layers that were searched again, twice as hard and from another seed, 28 (nine on conductors) were compared in r²SCAN+rVV10, as the other two had since been given another form. The full layer's count changed in 10 (36%), by one molecule in seven and by two in three, so its density is rough. At the same coverage the mean energy of adding moved by 0.05 eV on average (4% of its mean size), either way. The first molecule's moved by over 0.1 eV in five, and by 0.69 eV (32%) at most.", "This is one patch of 1.1 nm² of one glass, whose sites differ from each other and from other patches'.", "Every molecule takes one form, that of the first on the clean face, and counts only if it lies about as close to the face as that. Later reactions, such as further bonds to the face or cross-links, are left out, as are the barriers to adding each molecule. The cell holds a whole number of molecules, so the density comes in steps of 0.90 per nm². A real layer has disorder and gaps that so small a cell can't show.", "Energies are electronic ones, extrapolated to no smearing, with no zero-point, thermal or entropy terms and no spin–orbit coupling. They hold for this slab and coverage, and the slab's size wasn't varied for this case.", "These are calculated steps on ideal slabs, and no forecast of whether or where a film grows, even where the methods agree. A rule that we built on such steps called 22 of 50 published cases of selective deposition rightly (44%), where always saying “no selectivity” gets 25.", "The Al₂O₃ slab isn't in its lowest form. The values here count from the slab as it was prepared, unless they say otherwise."], "coverages": {"about": "An energy of adding is the equation's, for each molecule that was added since the row before, and is negative where that is favourable. Heights are those of each molecule's top atom above the clean face's four highest heavy atoms. The hidden share and the widest opening (a circle's diameter) are of the molecules' van der Waals spheres, seen from straight above. The spacing is the mean distance to the nearest molecule's foot. Charges are Bader's, for each molecule's largest fragment. All but the energies are r²SCAN+rVV10's.", "in_order": [{"molecules": 0, "per_nm2": 0.0, "protons_on_the_face": {"O–H": 8}, "dipole_e_Å": -0.24, "levels_from_the_vacuum_eV": {"highest_filled": -6.73, "lowest_empty": -2.13}}, {"molecules": 1, "per_nm2": 0.9, "energy_of_adding_eV": {"r²SCAN+rVV10": -1.38, "rev-vdW-DF2": -1.18, "optB88-vdW": -1.31, "HSE06-D3(BJ)": -1.46, "ωB97M-V": -1.51}, "bonds_to_the_face": {"O–Al": {"for_each_molecule": 1.0, "mean_Å": 1.84}}, "hydrogen_bonds": {"the face's O–H to its O": {"for_each_molecule": 2.0, "mean_Å": 2.07}}, "heights_Å": [2.6], "spacing_Å": 10.4, "hidden_share": 0.2, "widest_opening_Å": 8.8, "charge_e": -0.9, "protons_on_the_face": {"O–H": 7}, "dipole_e_Å": -0.02, "levels_from_the_vacuum_eV": {"highest_filled": -6.41, "lowest_empty": -1.79}}, {"molecules": 2, "per_nm2": 1.8, "bonds_to_the_face": {"O–Al": {"for_each_molecule": 1.0, "mean_Å": 1.84}}, "hydrogen_bonds": {"the face's O–H to its O": {"for_each_molecule": 1.5, "mean_Å": 1.97}}, "heights_Å": [2.4, 3.3], "spacing_Å": 4.6, "hidden_share": 0.39, "widest_opening_Å": 5.4, "charge_e": -0.89, "protons_on_the_face": {"O–H": 6}, "dipole_e_Å": -0.26, "levels_from_the_vacuum_eV": {"highest_filled": -6.66, "lowest_empty": -2.12}}, {"molecules": 3, "per_nm2": 2.7, "bonds_to_the_face": {"O–Al": {"for_each_molecule": 1.0, "mean_Å": 1.81}}, "hydrogen_bonds": {"the face's O–H to its O": {"for_each_molecule": 1.3, "mean_Å": 1.68}}, "heights_Å": [2.2, 3.2, 3.4], "spacing_Å": 4.0, "hidden_share": 0.57, "widest_opening_Å": 4.9, "charge_e": -0.87, "protons_on_the_face": {"O–H": 5}, "dipole_e_Å": -0.32, "levels_from_the_vacuum_eV": {"highest_filled": -6.64, "lowest_empty": -2.23}}, {"molecules": 4, "per_nm2": 3.6, "is": "the full layer", "bonds_to_the_face": {"O–Al": {"for_each_molecule": 1.2, "mean_Å": 1.83}}, "hydrogen_bonds": {"the face's O–H to its O": {"for_each_molecule": 1.0, "mean_Å": 1.7}}, "heights_Å": [1.5, 2.5, 3.3, 3.3], "spacing_Å": 4.2, "hidden_share": 0.78, "widest_opening_Å": 1.8, "charge_e": -0.87, "protons_on_the_face": {"O–H": 4}, "dipole_e_Å": -0.26, "levels_from_the_vacuum_eV": {"highest_filled": -6.58, "lowest_empty": -2.13}}, {"molecules": 5, "per_nm2": 4.5, "is": "one more than the full layer", "bonds_to_the_face": {"O–Al": {"for_each_molecule": 1.4, "mean_Å": 1.84}}, "hydrogen_bonds": {"the face's O–H to its O": {"for_each_molecule": 0.6, "mean_Å": 1.63}}, "heights_Å": [1.4, 2.1, 2.4, 2.7, 3.2], "spacing_Å": 3.6, "hidden_share": 0.92, "widest_opening_Å": 1.3, "charge_e": -0.87, "protons_on_the_face": {"O–H": 3}, "dipole_e_Å": -0.69, "levels_from_the_vacuum_eV": {"highest_filled": -7.1, "lowest_empty": -2.82}}]}, "full_layer": {"criterion": "By our own criterion the layer is full once further molecules would each gain over 1.0 eV less than the first, on average. That is, roughly and within bounds of our own, how much more weakly a molecule could bind and still be taken up and stay at 200 °C.", "molecules": 4, "per_nm2": 3.6, "count_by_each_method_among_the_listed_coverages": {"r²SCAN+rVV10": 4, "rev-vdW-DF2": 4, "optB88-vdW": 4, "HSE06-D3(BJ)": 4, "ωB97M-V": 4}}, "values": [{"quantity": "the energy of adding the first molecule", "eV": {"r²SCAN+rVV10": -1.38, "rev-vdW-DF2": -1.18, "optB88-vdW": -1.31, "HSE06-D3(BJ)": -1.46, "ωB97M-V": -1.51}, "agreement": "The slab's 5 methods with dispersion agree on the sign, and span 0.33 eV, or 24% of r²SCAN+rVV10's value."}, {"quantity": "the mean energy of adding a molecule, up to the full layer", "eV": {"r²SCAN+rVV10": -0.99, "rev-vdW-DF2": -0.88, "optB88-vdW": -1.01, "HSE06-D3(BJ)": -1.14, "ωB97M-V": -1.08}, "agreement": "The slab's 5 methods with dispersion agree on the sign, and span 0.26 eV, or 26% of r²SCAN+rVV10's value."}], "structure": {"about": "The full layer as r²SCAN+rVV10 relaxed it, in Å, without the hydrogens on carbon. The vacuum lies along +z.", "cell_in_the_plane": [[10.36, 0.0], [-0.07, 10.7]], "molecules": ["C 10.54 4.88 18.10; S 11.11 3.22 18.00; O 12.33 3.24 17.20; O 11.26 2.67 19.31; O 10.02 2.47 17.27", "C 5.84 4.92 19.58; S 5.72 4.66 17.84; O 6.93 5.41 17.33; O 5.85 3.23 17.62; O 4.49 5.27 17.37", "C 9.29 10.41 19.36; S 9.44 9.32 17.99; O 10.70 9.60 17.33; O 9.26 7.96 18.44; O 8.28 9.69 17.09", "C 3.00 11.22 17.32; S 4.00 10.03 16.53; O 5.23 9.88 17.23; O 3.19 8.76 16.43; O 4.09 10.43 15.09"], "atoms_of_the_face_that_they_are_bonded_to": "Al 2.63 8.09 14.85; Al 9.18 2.52 15.66; Al 5.58 0.38 13.95; Al 7.99 10.73 15.70; Al 7.48 5.58 15.59"}, "run_times": ["search for a layer's packing with the learned potential PET-MAD and D3(BJ), 6 runs (119 to 159 atoms): 293 to 584 s each on 32 vCPUs (AMD EPYC, Intel Xeon).", "r²SCAN+rVV10 relaxation, with the learned potential PET-MAD choosing the steps, 3 runs (111 to 129 atoms): 24 to 58 s each on 16 vCPUs (AMD EPYC).", "r²SCAN+rVV10 single point, with a search for lower electronic states, 8 runs (111 to 141 atoms): 38 to 52 s each on 16 vCPUs (AMD EPYC).", "anneals by molecular dynamics, and relaxations with a learned potential, and not DFT, 5 runs (117 to 141 atoms): 122 to 182 s each on one shared H100.", "r²SCAN+rVV10 start of a relaxation, with the learned potential PET-MAD choosing the steps, 25 runs (117 to 141 atoms): 29 to 103 s each on 16 vCPUs (AMD EPYC, Intel Xeon).", "r²SCAN+rVV10 relaxation of a molecule in the DFT code, with the learned potential PET-MAD choosing the steps, 2 runs (3 to 9 atoms): 25 to 33 s each on 8 vCPUs (AMD EPYC, Intel Xeon).", "r²SCAN+rVV10 single point of a molecule in the DFT code, with a search for lower electronic states, 2 runs (3 to 9 atoms): 24 to 40 s each on 8 vCPUs (AMD EPYC, Intel Xeon).", "search for a layer's weakest molecule with the learned potential PET-MAD and D3(BJ) (143 atoms): 116 s on 16 vCPUs (Intel Xeon).", "rev-vdW-DF2 single point, with a search for lower electronic states, 6 runs (111 to 141 atoms): 30 to 44 s each on 16 vCPUs (AMD EPYC).", "optB88-vdW single point, with a search for lower electronic states, 6 runs (111 to 141 atoms): 28 to 60 s each on 16 vCPUs (AMD EPYC).", "HSE06-D3(BJ) single point, with a search for lower electronic states, 6 runs (111 to 141 atoms): 12 to 16 s each on one H200.", "ωB97M-V single point, with a search for lower electronic states, 6 runs (111 to 141 atoms): 20 to 26 s each on one H200.", "rev-vdW-DF2 single point of a molecule in the DFT code, with a search for lower electronic states, 2 runs (3 to 9 atoms): 23 to 30 s each on 8 vCPUs (AMD EPYC, Intel Xeon).", "optB88-vdW single point of a molecule in the DFT code, with a search for lower electronic states, 2 runs (3 to 9 atoms): 21 to 35 s each on 8 vCPUs (AMD EPYC, Intel Xeon).", "HSE06-D3(BJ) single point of a molecule in the DFT code, with a search for lower electronic states, 2 runs (3 to 9 atoms): 23 to 34 s each on 8 vCPUs (AMD EPYC, Intel Xeon).", "ωB97M-V single point of a molecule in the DFT code, with a search for lower electronic states, 2 runs (3 to 9 atoms): 69 to 105 s each on 8 vCPUs (AMD EPYC, Intel Xeon)."]}